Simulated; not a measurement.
{"formula": "Ba2GaGeAs", "space_group": "Pmmn", "property": "optical response and colour of a metal", "method": {"name": "r²SCAN+rVV10", "program": "dft", "known_error": "In our tests on 21 metals, its reflectance near 633 nm missed the measured one by 4 percentage points in the median, but by 19 to 28 in copper, TiN and AuAl₂, and in an earlier test by 38 in VN."}, "notes": ["The spectrum is that of independent particles, without local fields or spin–orbit coupling. The free electrons' damping isn't calculated, but taken as 0.1 eV. The transitions between bands are smeared by 0.1 eV, and their lifetimes, which would smooth peaks and dips, are left out.", "A reflectance is a flat surface's at normal incidence, and the colour is that of its mirror reflection in daylight. They and ε are means over polarisations. The film is free-standing and has that mean ε, and the sunlight is AM1.5G. The sphere is far smaller than the wavelength, and a value for a range is a mean over photon energy. The dip is the lowest clear local minimum from 390 to 750 nm, and its place is only rough."], "caution": "Some of these results are doubtful; see the notes after them.", "values": {"unscreened_plasma_energy_of_free_electrons_eV": null, "polarisation_of_plasmon_and_onset": "none, as they are those of the mean ε", "lowest_plasmon_eV": null, "interband_onset_eV": null, "reflectance_percent": {"450 nm": 37, "550 nm": 37, "633 nm": 36, "650 nm": 35}, "permittivity_at_633_nm": {"ε1": 12, "ε2": 10}, "dip_in_reflectance": {"wavelength_nm": 690, "reflectance_percent": 34}, "interband_ε2": {"0.5 eV": 16, "0.75 eV": 19, "1 eV": 13, "1.25 eV": 7.0, "1.5 eV": 7.8, "2 eV": 11, "3 eV": 8.7, "5 eV": 9.0}, "colour_CIELAB": {"L*": 67, "a*": -1, "b*": 1, "C*": 1}, "sunlight_absorbed_by_an_opaque_piece_percent": 62, "daylight_through_a_10_nm_film_percent": 35, "width_of_hyperbolic_range_eV": 0.0, "absorption_of_a_small_sphere_in_water_um2_per_um3": {"400 to 700 nm": 13, "700 to 1350 nm": 6.2}, "mean_interband_ε2_from_800_to_2500_nm": 13}, "structure": {"origin_choice": 2, "cell": {"a": 4.398, "b": 8.691, "c": 8.17}, "sites": [["Ba", "4e", 0.25, 0.0155, 0.2243], ["Ga", "2a", 0.25, 0.25, 0.5903], ["Ge", "2b", 0.25, 0.75, 0.5649], ["As", "2a", 0.25, 0.25, 0.8901]], "relaxed_in": "r²SCAN+rVV10", "starting_structure": "a calculated one from the Alexandria database"}, "ground_state": {"method": "r²SCAN+rVV10", "program": "dft", "energy_above_hull_meV_per_atom": 44, "magnetic_order": "none"}, "notes_on_the_results": {"notes": ["In this method it is a semimetal, whose few free carriers depend on how the Fermi level is smeared. Their plasma energy comes out about 0.7 eV (0.9 along a, 0.7 along b and 0.3 along c), which is too rough to count as a value, and the plasmon gets none either.", "Up to 8 eV, the mean ε₂ of the transitions between bands has local peaks of 19 at 0.7 eV and 12 at 2.2 eV. It is already over 1 at 0.3 eV, the lowest energy that is looked at, so no onset is given.", "At 633 nm, by axis, ε is 15 + 15i along a, 4.0 + 4.5i along b and 15 + 12i along c. Depending on the polarisation, it reflects 45% along a, 22% along b and 42% along c, a contrast of 23 points.", "The absorption of a small sphere of it in water has no strong, clear peak between 0.5 and 5 eV, but rises to 50 μm² per μm³ by 5 eV. The sphere's plasmon needs ε₁ near −3.5 and a small ε₂.", "From 4.56 eV to 5.76 eV, ε₁ is negative for one polarisation and positive for another, and that is the widest of several such stretches. But to count as hyperbolic it has to be larger in size than ε₂ in both, and no such range is 0.05 eV wide. Within that stretch it comes nearest at 5.28 eV, where ε is −1.7 + 6.0i along a, 2.8 + 7.6i along b and −4.6 + 8.1i along c.", "The remaining notes are on the crystal's structure and ground state.", "The ground state's bands, in r²SCAN+rVV10, touch or overlap only slightly, and that functional can close a real gap."]}, "run_times": {"this_property": ["r²SCAN+rVV10 single point with independent-particle optics (10 atoms, 108 k-points, 166 bands, k·p interpolation between the k-points): 91 s on 4 vCPUs (AMD EPYC)."]}}